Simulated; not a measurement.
{"step": "AlCl3* → AlCl2* + Cl*", "covered_by": "Co*, 16 in the cell, or 17.6 a nm²", "face": "CoAl(110)", "about": "Part of a network of reactions for the thermal atomic layer deposition of CoAl on itself. The slab was cut from the crystal at rev-vdW-DF2's lattice (a = 2.839 Å), and is 6.2 Å thick, with its lowest 50% of atoms held and Al and Co outermost. It's the face that NiAl and RhAl have lowest in rev-vdW-DF2, and its surface energy is 5% above that of CoAl's own lowest, (210), at the middle of the film's range of chemical potentials. In rev-vdW-DF2's tests of this slab with Cl, CO and an adatom, a finer k-mesh than the energies' moved an energy of adsorption by up to 0.02 eV (0.8%), a wider cell (where the site was the same) by 0.006 eV (0.3%), and more held layers by 0.04 eV (1.9%), where the percentages are of those energies' mean size. The clean slab has no moment in rev-vdW-DF2, but r²SCAN+rVV10 has a magnetic state that is 41 meV an atom lower, which isn't used.", "method": "Plane-wave PAW DFT in our DFT code. rev-vdW-DF2 made the structures and vibrations, from starts that learned potentials proposed, and r²SCAN+rVV10, optB88-vdW and RPBE are single points on those structures. optB88-vdW is close kin to rev-vdW-DF2, so their agreement shows little. RPBE has no dispersion, so it binds large fragments too weakly, to the slab and to each other. A star marks what is adsorbed. Energies are electronic, with no zero-point energy unless they say so. PET-MAD ran with D3 dispersion. The slab is Al32Co32, with its lowest 32 atoms held, in a cell of 0.91 nm² by 22.5 Å, with a dipole correction. Its k-mesh is 2×2 shifted for structures and 3×3 shifted for energies, which are extrapolated from a Gaussian smearing of 0.2 eV. Each energy had a search for lower electronic states. rev-vdW-DF2's also tested for a magnet, and the other methods have spin only where it found one. In a bond or a structure the slab's atoms are marked (s) and the layer's (l), and z is from the slab's highest atom under the layer alone. Atoms count as bonded within 1.22 times the sum of their covalent radii plus 0.1 Å, and hollows of different stacking aren't told apart. Wavenumbers are with the slab held still, so by the reduced mass the stretch of a bond to one of its atoms is too low, by up to about half where that atom is much the lighter. The layer is held still too, so the stretch of a heavy atom's bond to one of its light atoms can be several times too low. The layer serves as the surface. Its atoms stay near their places in the lowest arrangement found in which all touch the slab, and none of the slab's moves by over about 1.8 Å. Each energy is taken against that layer alone. Whatever the equation names is added to the whole layer. Whether such a layer would form, or last at a process's temperature, isn't tested here. Each reactant and product is at its lowest found, in a cell of its own with the whole layer.", "the_layer_alone_in_rev-vdW-DF2": {"copies_by_their_bonds": {"Co to 2 Al and 2 Co": 16}, "contacts_of_bonding_length_between_copies": {"Co–Co": 32}}, "search": "The learned potential PET-MAD began 18 scans and 40 guesses with the bonds half made, and refined the lowest. Another search began from a low pose of AlCl3* that DFT had relaxed. DFT tried only the lowest few paths, and a lower one may exist. Moves between sites are taken to be faster than the step.", "known_errors": ["Against 15 barriers of small molecules on Ru, Rh, Ir and NiAl, derived from measurements (three are those of functionals that match molecular beams, one of them RPBE), the mean absolute error was 0.41 eV (46% of the mean size) in rev-vdW-DF2, 0.50 (55%) in r²SCAN+rVV10, 0.35 (39%) in optB88-vdW and 0.16 (18%) in RPBE. On average rev-vdW-DF2 put the 7 from the gas 0.56 eV (77%) too low, the 5 splittings on the surface 0.29 eV (31%) too low and the 3 recombinations 0.28 eV (22%) too high. In rev-vdW-DF2, 29 differences between them of over 0.2 eV (0.87 on average) were 58% off, and 86% had the right sign. So rev-vdW-DF2 missed our pass mark (0.2 eV and 25%, with differences under 50% off and 85% right in sign). RPBE met it. Trends between faces are barely tested. No measured case had a halogen, a precursor or a large ligand, or was on Mo or a silicide.", "In all 26 whole reactions that were checked against tabulated enthalpies (of metal halides, carbonyls and RuO₄), all four methods put the way from the gaseous precursor to the film too far uphill, by a mean 1.6 to 1.9 eV a molecule (47% to 57% of the mean size). Their spread doesn't show this error, and how it's shared among the steps is unknown.", "That check is of clean faces. Among spectators only two values were checked, water's binding among O on Ru and CO's barrier to burning among O on Rh (with 0.44 of a layer, against the measured 0.5), and the mean absolute error was 0.18 eV (20% of the mean size) in rev-vdW-DF2, 0.33 (37%) in r²SCAN+rVV10, 0.18 (21%) in optB88-vdW and 0.27 (30%) in RPBE. These are too few for a pass.", "A lower arrangement may exist. A fragment that is no step's reactant has seldom had such a start.", "Of 161 random states and tops on covered faces, a search twice as long from another seed found one lower by over 0.1 eV for 29 (18%), by 1.12 eV at most, and only a higher one for 25. It found one for 1 of the 2 that had none.", "In 14 random cases with no spin in the narrower cells, VASP's r²SCAN+rVV10 gave the saddles' heights over their two ends within 0.008 eV of this program's on average (1.0% of their mean size), and 0.04 eV at worst."], "outcome": "In DFT a rough band between a minimum of the reactants and one of the products showed no saddle above both, so the top is the highest minimum on it.", "top_above_the_reactants_eV": {"covered": {"r²SCAN+rVV10": 0.18, "optB88-vdW": 0.2, "RPBE": 0.28}}, "top_above_the_free_molecule_eV": {"covered": {"r²SCAN+rVV10": -2.6, "RPBE": -0.67, "signs": "agree"}, "clean": {"r²SCAN+rVV10": -1.87, "optB88-vdW": -1.53, "RPBE": -0.49}}, "rise_of_the_top_from_the_clean_face_eV": {"optB88-vdW": -0.48, "RPBE": -0.18, "signs": "agree"}, "rates": {"about": "By transition-state theory, at kT/h over the highest in free energy of the top and the two sides, with no tunnelling, diffusion or count of equivalent paths. Where two fragments meet, a constant is per site, and is to be multiplied by both coverages. The adsorbate's atoms vibrate harmonically on a rigid slab, with imaginary modes and those under 50 cm⁻¹ raised to that, which understates the entropy of what is loosely bound. They leave out the layer's own vibrations and the entropy of its arrangements. The products apart have no energy here, so no rise to them is counted.", "°C": [200, 300, 400], "forward": {"rev-vdW-DF2_zero_point_change_to_the_top_eV": 0.01, "rev-vdW-DF2_prefactor_over_the_top_at_300_°C_per_s": "2.2e+13", "log10_rate_constant_per_s": {"rev-vdW-DF2": [10.5, 11.1, 11.5], "r²SCAN+rVV10": [11.3, 11.7, 12.0], "optB88-vdW": [11.0, 11.5, 11.8], "RPBE": [10.2, 10.8, 11.3], "range": [1.1, 0.9, 0.7], "range_without_RPBE": [0.8, 0.6, 0.5]}}, "from_the_gas": {"about": "Of an ideal gas that is trapped at every collision, and then either leaves or takes this step, on 15 sites a nm².", "collisions_per_site_and_s_at_10_Pa": [7000.0, 6400.0, 5900.0], "log10_chance_per_collision": {"rev-vdW-DF2": [0.0, 0.0, 0.0], "r²SCAN+rVV10": [0.0, 0.0, 0.0], "optB88-vdW": [0.0, 0.0, 0.0], "RPBE": [0.0, 0.0, 0.0], "range": [0.0, 0.0, 0.0], "range_without_RPBE": [0.0, 0.0, 0.0]}}}, "in_rev-vdW-DF2": {"apart": {"AlCl3*": "Al to 3 Co; Cl to 2 Co (×2)", "Cl*": "Cl to 3 Co"}, "along_the_path": {"before": {"eV_against_the_top_on_the_structures_mesh": 0.0, "parting_Al1–Cl3_Å": 2.26, "bonded": "Al to 3 Co; Cl to 1 Co (×3)"}, "top": {"eV_against_the_top_on_the_structures_mesh": 0.0, "parting_Al1–Cl3_Å": 2.26, "bonded": "Al to 3 Co; Cl to 1 Co (×3)"}, "after": {"eV_against_the_top_on_the_structures_mesh": -0.83, "parting_Al1–Cl3_Å": 3.52, "bonded": "Al to 4 Co; Cl to 3 Co (×2)"}}, "at_the_top": {"bonds_to_the_slab_Å": {"Al1–Co(l)": [2.38, 2.52, 2.52], "Cl2–Co(l)": [2.62], "Cl3–Co(l)": [2.45], "Cl4–Co(l)": [2.63]}, "own_bonds_Å": {"Al1–Cl2": 2.17, "Al1–Cl3": 2.26, "Al1–Cl4": 2.17}, "bader_charge_e": -0.07, "bader_charges_e": {"Al1": 2.11, "Cl2": -0.74, "Cl3": -0.69, "Cl4": -0.74}, "work_function_eV": {"the_layer_alone": 5.24, "with_it": 5.09}, "moment_of_the_cell_μB": {"the_layer_alone": 33.8, "with_it": 32.71}, "wavenumbers_cm-1": "35 43 46 78 99 105 106 118 238 309 427 482", "structure_Å": "Al1 0.00 0.00 3.90; Cl2 -0.31 -2.03 4.61; Cl3 -1.84 1.28 4.23; Cl4 1.79 1.00 4.62; Co(l) -1.11 0.78 1.94; Co(l) -0.31 -1.64 2.01; Co(l) 1.45 0.84 2.02"}}, "notes": ["Past the top further bonds part, to give AlCl* + 2 Cl*, so the path doesn't end at the equation's products."], "doubts": ["Some of these results are doubtful; see the notes after them."], "notes_on_the_results": {"doubts": ["AlCl3* has a moment, but r²SCAN+rVV10 would make the whole slab a magnet. So that method ran without spin, and its energy includes rev-vdW-DF2's change with spin, of -5.01 eV.", "AlCl3* has a moment in RPBE that differs from rev-vdW-DF2's by over 2 μB, so that energy may include the slab's own magnetism.", "In rev-vdW-DF2 4 of 5 starts of AlCl3* didn't stay as they were. The lowest of those became AlCl* + 2 Cl*, 0.74 eV below the given state, which may be short-lived.", "On PET-MAD 107 of 112 starts of AlCl3* broke up, so it may split as it lands. Its state is only the lowest that stayed whole.", "Cl* has a moment, but r²SCAN+rVV10 would make the whole slab a magnet. So that method ran without spin, and its energy includes rev-vdW-DF2's change with spin, of -4.87 eV.", "Cl* has a moment in RPBE that differs from rev-vdW-DF2's by over 2 μB, so that energy may include the slab's own magnetism.", "The top has a moment, but r²SCAN+rVV10 would make the whole slab a magnet. So that method ran without spin, and its energy includes rev-vdW-DF2's change with spin, of -4.90 eV.", "The top has a moment in RPBE that differs from rev-vdW-DF2's by over 2 μB, so that energy may include the slab's own magnetism.", "The layer alone has a moment, but r²SCAN+rVV10 would make the whole slab a magnet. So that method ran without spin, and its energy includes rev-vdW-DF2's change with spin, of -5.00 eV.", "The layer alone has a moment in RPBE that differs from rev-vdW-DF2's by over 2 μB, so that energy may include the slab's own magnetism."]}, "run_times": ["a search for a fragment's layers with the learned potential PET-MAD (85 atoms): 2,120 s on 16 vCPUs (AMD EPYC).", "anneals by molecular dynamics, and relaxations with a learned potential, and not DFT (80 atoms): 112 s on one shared H100.", "relaxations with a learned potential, and not DFT (80 atoms): 1 s on one shared H100.", "rev-vdW-DF2 relaxation of a slab in our DFT code, 4 runs (80 atoms): 163 to 210 s each on 16 vCPUs (AMD EPYC).", "rev-vdW-DF2 single point on a slab in our DFT code, with a search for lower electronic states, 5 runs (80 to 84 atoms): 47 to 364 s each on 16 vCPUs (AMD EPYC, Intel Xeon).", "a search for a fragment's poses with the learned potential PET-MAD (84 atoms): 1,039 s on 16 vCPUs (Intel Xeon).", "a search for a step's saddles with the learned potential PET-MAD, 2 runs (84 atoms): 733 to 827 s each on 16 vCPUs (AMD EPYC, Intel Xeon).", "rev-vdW-DF2 search for a saddle and its ends in our DFT code, with the learned potential PET-MAD choosing the steps, 3 runs (84 atoms): 3,440 to 6,305 s each on 16 vCPUs (AMD EPYC, Intel Xeon).", "r²SCAN+rVV10 single point on a slab in our DFT code, with a search for lower electronic states, 2 runs (80 to 84 atoms): 175 to 491 s each on 16 vCPUs (AMD EPYC, Intel Xeon).", "optB88-vdW single point on a slab in our DFT code, with a search for lower electronic states, 2 runs (80 to 84 atoms): 261 to 338 s each on 16 vCPUs (AMD EPYC, Intel Xeon).", "RPBE single point on a slab in our DFT code, with a search for lower electronic states, 2 runs (80 to 84 atoms): 167 to 314 s each on 16 vCPUs (AMD EPYC, Intel Xeon).", "rev-vdW-DF2 relaxation of a held top in our DFT code, with the learned potential PET-MAD choosing the steps (84 atoms): 399 s on 16 vCPUs (Intel Xeon).", "rev-vdW-DF2 force constants of an adsorbate by finite differences in our DFT code (84 atoms): 512 s on 16 vCPUs (AMD EPYC)."]}